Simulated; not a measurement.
{"formula": "Mo2N", "space_group": "I4_1/amd", "property": "the elastic constants, and the bulk, shear and Young's moduli", "method": {"name": "small strains, starting from the crystal as relaxed in revPBE", "program": "our DFT code", "run_in": "revPBE", "as_run": ["Our DFT code strained the relaxed crystal, in revPBE."], "in_general": "The cell is strained slightly along each independent direction, its atoms are relaxed, and the elastic constants are read from the stresses, in the ground state's own method and magnetic order. The moduli are Hill's means for a dense polycrystal at 0 K. They say how a perfect crystal gives at first, and nothing of when it yields or breaks. Our DFT code, VASP or ABINIT gives the forces and stresses, and our own scripts fit the constants to them. Outside our DFT code they also relax the atoms, and they correct VASP's stress for its cutoff."}, "notes": ["Our DFT code strained the relaxed crystal, in revPBE."], "caution": "Some of these results are doubtful; see the notes after them.", "structure": {"origin_choice": 2, "cell": {"a": 4.266, "c": 8.061}, "sites": [["Mo", "8e", 0, 0.25, 0.1355], ["N", "4a", 0, 0.75, 0.125]], "relaxed_in": "revPBE", "starting_structure": "a measured one from the Crystallography Open Database"}, "values": {"bulk_modulus_in_GPa": null, "shear_modulus_in_GPa": null, "Young's_modulus_in_GPa": null}, "notes_on_the_results": {"notes": ["Stiffness: no reliable result. Two cells with opposite strains lie on average 2.40 meV per atom lower than they would if their stress were linear in the strain, so the stresses give no reliable elastic constants. That happens where a strain of that size tips the atoms towards another arrangement.", "A linear fit to the stresses all the same gives, in GPa, C₁₁ = 537, C₁₂ = 129, C₁₃ = 212, C₃₃ = 368, C₄₄ = 48.1, C₆₆ = 146 (atoms relaxed under strains of about 2%, x along a and y in the plane of a and b). Hill's mean of those gives a bulk modulus of 282 GPa and a shear modulus of 92.7 GPa. These numbers may be far off, and don't count as results."]}, "run_times": {"this_calculation": ["Our DFT code, revPBE relaxation in a fixed cell for the elastic constants, 5 runs (6 atoms, 16×16×16 k-mesh): from 5 s (3 steps) to 87 s (12 steps) on 16 vCPUs (AMD EPYC), summing to 3.2 min.", "Our DFT code, revPBE single point for the elastic constants (6 atoms, 16×16×16 k-mesh): 5 s on 4 vCPUs (AMD EPYC).", "Together these used 52 vCPU-minutes."]}}